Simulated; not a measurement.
{"formula": "Sr5TaN4F2", "space_group": "Amm2", "property": "relaxed structure and formation energy", "method": {"name": "r²SCAN", "program": "dft", "known_error": "On compounds other than oxides and halides in our tests, it missed measured formation enthalpies by 0.06 eV per atom and volumes by 1.6% on average. Its competing phases and elements may have used any of our builds. Put on one zero, their energies agreed within 0.13 meV per atom in nine of ten, but about one magnetic run in fifty ended in another state."}, "notes": ["A learned potential took the relaxation's first steps, and DFT finished it. No distortion of lower symmetry was looked for, except any that an order of spins or orbitals brings, so the crystal may be unstable against one.", "The values with spin–orbit coupling rest on a further run, with no atom moved and the spins started along c. All the others leave it out.", "In our tests the cohesive energies of 22 transition metals missed by 0.4 eV per atom on average, and a compound carries its elements' errors in proportion.", "A label such as Sr1 counts that element's sites, in the structure's order.", "The formation energy is relative to fcc Sr (ferromagnetic in r²SCAN, unlike the real metal; the moments lower that metal by about 8 meV per Sr atom), bcc Ta, N₂ molecules and F₂ molecules.", "Our list of phases has no other structure of this formula, so none was compared.", "Its gap is called direct or indirect in the zone of the magnetic cell, which is twice as large as the crystal's primitive cell and folds its bands.", "r²SCAN can choose the wrong magnetic order, or give one to a crystal that really has none."], "structure": {"cell": {"a": 7.378, "b": 10.081, "c": 6.092}, "sites": [["Sr", "2a", 0, 0, 0], ["Sr", "8f", 0.2716, 0.1767, 0.4972], ["Ta", "2b", 0.5, 0, 0.0067], ["N", "4c", 0.287, 0, 0.1982], ["N", "4e", 0.5, 0.1597, 0.8194], ["F", "4d", 0, 0.2266, 0.7988]], "relaxed_in": "r²SCAN", "before_relaxation": {"source": "a calculated one from the Alexandria database", "space_group": "Amm2", "cell": {"a": 7.45, "b": 10.186, "c": 6.134}, "sites": [["Sr", "2a", 0, 0, 0], ["Sr", "8f", 0.2734, 0.1763, 0.4928], ["Ta", "2b", 0.5, 0, 0.0033], ["N", "4c", 0.2877, 0, 0.1962], ["N", "4e", 0.5, 0.1599, 0.8164], ["F", "4d", 0, 0.2245, 0.8004]]}}, "values": {"formation_energy_eV_per_atom": -1.849, "energy_above_hull_meV_per_atom": 70, "cohesive_energy_eV_per_atom": 5.0, "band_gap_eV": 0.7, "gap_is_direct": false, "least_direct_gap_eV": 1.02, "density_g_per_cm3": 5.23, "volume_Å3_per_atom": 18.88, "magnetic_order": "antiferromagnetic", "kind_of_order_is_decided_in_this_method": true, "net_moment_μB_per_formula_unit": 0.0, "formation_energy_with_spin_orbit_eV_per_atom": -1.849, "band_gap_with_spin_orbit_eV": 0.7, "dimensions_of_bonding": 3, "is_polar": true, "nearest_neighbours_Å": {"Ta–N": 1.96, "Sr–N": 2.44, "Sr–F": 2.53}, "neighbours": {"Sr1": "2 N at 2.44 Å and 4 F (2 at 2.59 and 2 at 3.30 Å)", "Sr2": "2 F at 2.53 and 2.77 Å and 3 N (1 at 2.55 and 2 at 2.59 Å) [1 more N at 3.48 Å]", "Ta": "4 N (2 at 1.96 and 2 at 1.97 Å) [TaN₄ tetrahedron]", "N1": "1 Ta at 1.96 Å and 3 Sr (1 at 2.44 and 2 at 2.55 Å)", "N2": "1 Ta at 1.97 Å and 4 Sr at 2.59 Å", "F": "6 Sr (5 at 2.53 to 2.77 and 1 at 3.30 Å)"}, "shortest_distances_of_other_pairs_Å": {"Sr–Sr": 3.37, "Sr–Ta": 3.67}, "lowest_mixture_of_other_formulas": [{"formula": "Sr5TaN5", "space_group": "Pbcm", "share_of_atoms": 0.458, "formation_energy_eV_per_atom": -1.134, "structure_is_by_analogy": true}, {"formula": "SrF2", "space_group": "Fm-3m", "share_of_atoms": 0.25, "formation_energy_eV_per_atom": -4.24, "structure_is_from": "the Materials Project"}, {"formula": "Sr2TaN3", "space_group": "C2/c", "share_of_atoms": 0.25, "formation_energy_eV_per_atom": -1.357, "structure_is_from": "the Materials Project"}, {"formula": "Sr", "share_of_atoms": 0.042}], "energy_above_that_mixture_meV_per_atom": 70}, "notes_on_the_results": {"notes": ["The hull is built from a list of measured and predicted phases of these elements, in the same method. Most of those were relaxed by a learned potential and then loosely by DFT, which in a few left the potential's cell as it was. Unlike the crystal, the competing phases and elements weren't searched for opposed orders of spins that no one atom holds, which could lower some of them.", "Through its 2 N and 4 F, Sr1 shares edges with 8 Sr, and corners with 8 Sr (Sr–F–Sr 99 to 175°) and 2 Ta. Through its 3 N and 2 F, Sr2 shares edges with 6 Sr, and corners with 6 Sr (Sr–N/F–Sr 89 to 164°) and 3 Ta. Through its 4 N, Ta shares corners with 14 Sr.", "Each spin is spread over several atoms or lies between them. The spin density's absolute value adds up to 0.93 μB per formula unit, and the moments within atomic spheres, without their signs, to 0.16. The state that counts as parallel spins has a net moment of 1.00 μB per formula unit."]}, "run_times": {"relaxation_and_ground_state": ["The learned potential PET-MAD, first guess at the structure, which DFT may not use (12 atoms): 15 s on 4 vCPUs (AMD EPYC).", "r²SCAN single point, 15 runs: from 11 s (12 atoms, 60 k-points, light settings) to 40 s (12 atoms, 180 k-points, spin-polarised) on 4 vCPUs (AMD EPYC), summing to 5.9 min.", "r²SCAN single point, 2 runs (spin-polarised): 14 s (24 atoms, 32 k-points, light settings) and 16 s (12 atoms, 256 k-points) on 16 vCPUs (AMD EPYC).", "r²SCAN relaxation, 3 runs (12 atoms): from 12 s (96 k-points, 6 steps) to 23 s (180 k-points, spin-polarised, 6 steps) on 16 vCPUs (AMD EPYC), summing to 47 s.", "r²SCAN single point, 23 runs (spin-polarised): from 23 s (12 atoms, 36 k-points, light settings) to 2.8 min (24 atoms, 108 k-points) on 4 vCPUs, summing to 28 min.", "r²SCAN single point with band energies, 3 runs (24 atoms, spin-polarised): from 38 s (36 k-points, bands at 12 k-points) to 3.1 min (90 k-points, bands at 88 k-points) on 4 vCPUs, summing to 6.3 min.", "r²SCAN+SOC single point with band energies (24 atoms, 36 k-points, bands at 12 k-points): 23 min on 4 vCPUs (Intel Xeon).", "Together these used 4.5 vCPU-hours."]}}